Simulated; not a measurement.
{"material": "amorphous Zr₅₄Ni₄₆", "nominal_atomic_percent": {"Ni": 46.0, "Zr": 54.0}, "how_its_cells_were_made": "The learned potential PET-MAD-S 1.6 cooled 6 melts of about 100 atoms (starting temperature 1700 to 2100 K) at 14 to 16 K/ps, with its pressure corrected to DFT's, to 45% of their starting temperature, and then to 300 K in a few ps. VASP, in r²SCAN at one k-point, without spin, then relaxed each glass's atoms and volume at 0 K. So fast a quench leaves more disorder than a real glass has, and the composition may really crystallise or unmix.", "cell": "Number 6 of 6. One cell's values scatter about the glass's.", "atoms_in_the_cell": {"Ni": 46, "Zr": 54}, "structure": {"method": "A learned potential's quench, relaxed in r²SCAN by VASP.", "cubic_cell_side_angstrom": 11.954, "positions_angstrom": {"Ni": [[2.7, 9.38, 3.52], [0.82, 3.42, 1.62], [11.92, 11.15, 8.77], [7.68, 11.32, 3.17], [2.36, 3.15, 11.76], [8.36, 1.09, 8.37], [7.33, 6.44, 2.69], [5.12, 2.04, 6.51], [2.74, 5.89, 11.38], [2.06, 3.78, 3.74], [7.45, 8.26, 0.96], [3.78, 7.87, 1.71], [2.42, 10.83, 5.56], [6.98, 11.58, 9.75], [11.81, 10.12, 6.23], [5.45, 11.58, 1.64], [10.88, 4.8, 5.46], [1.73, 8.6, 5.78], [9.67, 4.44, 10.79], [7.55, 4.2, 0.74], [5.98, 2.24, 4.28], [5.76, 0.98, 11.64], [6.81, 9.95, 5.1], [11.09, 8.92, 8.28], [9.61, 0.71, 11.94], [9.38, 8.85, 11.68], [8.53, 1.87, 4.35], [5.28, 9.25, 0.29], [11.45, 11.35, 11.09], [0.85, 6.87, 9.27], [11.01, 7.93, 1.33], [2.98, 2.37, 7.55], [4.77, 4.16, 8.09], [0.79, 10.09, 1.34], [4.78, 6.54, 3.45], [9.81, 1.06, 2.41], [3.39, 0.91, 11.65], [0.61, 2.61, 8.28], [10.03, 11.64, 7.2], [8.74, 3.44, 8.55], [8.18, 7.92, 8.16], [9.68, 6.89, 4.56], [4.8, 6.03, 9.95], [1.89, 10.68, 10.92], [0.16, 3.05, 10.83], [4.5, 8.7, 8.49]], "Zr": [[7.49, 10.89, 0.32], [6.8, 8.34, 10.34], [5.8, 4.23, 2.74], [7.09, 3.59, 6.44], [10.06, 2.52, 6.51], [5.63, 6.45, 0.6], [7.29, 4.99, 10.02], [10.68, 1.46, 9.57], [4.88, 3.54, 11.55], [7.23, 1.64, 2.03], [2.96, 4.98, 1.73], [3.34, 8.18, 10.77], [0.79, 1.0, 0.59], [2.49, 4.24, 9.45], [7.89, 2.12, 10.89], [11.67, 2.46, 3.75], [2.08, 0.95, 9.58], [5.73, 9.02, 2.81], [11.6, 5.56, 3.05], [2.33, 6.61, 4.33], [10.17, 3.18, 1.01], [3.22, 10.58, 1.23], [8.8, 4.36, 3.78], [9.29, 10.45, 9.53], [6.84, 6.97, 5.07], [2.83, 6.71, 7.63], [7.45, 0.43, 6.16], [11.8, 8.91, 3.83], [4.34, 4.77, 5.58], [1.21, 4.11, 6.24], [4.61, 10.91, 10.29], [0.07, 8.83, 10.85], [3.11, 1.92, 5.02], [1.85, 9.64, 8.19], [9.25, 9.16, 6.21], [5.54, 1.82, 9.0], [10.14, 11.66, 4.55], [4.28, 8.81, 5.66], [1.31, 11.74, 3.5], [5.96, 6.53, 7.81], [3.7, 1.87, 2.02], [10.42, 10.66, 1.42], [11.23, 4.65, 8.71], [1.46, 7.62, 1.53], [8.77, 8.82, 3.15], [9.16, 6.25, 0.91], [4.05, 11.7, 7.21], [0.68, 0.63, 6.62], [8.98, 5.78, 6.94], [11.75, 7.11, 6.58], [9.86, 7.11, 9.78], [0.19, 5.44, 11.69], [6.55, 9.91, 7.73], [4.96, 11.73, 4.13]]}}, "density": {"method": "The volume that VASP's r²SCAN gave after the learned potential's quench.", "known_error": "Against 31 measured amorphous metals it was 3% high on average, and its root-mean-square error in a change was 9%.", "g_per_cm3": 7.41}, "resistivity": {"method": "Calculated by the Kubo–Greenwood formula, in r²SCAN without spin, by our plane-wave PAW DFT code, at 500 eV on a shifted 3×3×3 mesh. The formula's delta function is broadened to a half-width of 0.1 eV at 1/e of its height. The conductivity is averaged over the axes. The structure is VASP's relaxed one, with no thermal motion, so the temperature enters only by the Fermi function. Spin–orbit coupling, localisation beyond the cell, and a real sample's impurities, voids and surfaces are left out.", "known_error": "It narrowly missed our bar on 93 measured amorphous metals with under 40% of Mn, Fe and Co. It was about 10% low on average, and the root-mean-square error of the logarithm was 26% (32% among films), against 53% for one constant. By a split made afterwards, the 71 that are based on transition metals give 21% against 28%, with 83% of clearly different pairs in the right order, where our bar is 85%. All ten that measure over 300 µΩ cm came out at 0.4 to 0.7 of that. Only one of the 93 held nitrogen, and none was a boride or phosphide of an early transition metal.", "at_300_k_microohm_cm": 176.0, "at_other_broadenings_microohm_cm": {"0.05 eV": 174.0, "0.2 eV": 168.0, "0.4 eV": 164.0}, "notes_on_the_results": {"cautions": ["Among the checked alloys that were calculated at 100 to 200 µΩ cm, one constant did as well as this method (22%), so a small difference from another such alloy may not be real."]}}, "density_of_states": {"method": "Our sums over the same levels, in r²SCAN without spin, by our plane-wave PAW DFT code, each broadened by exp(−x²/s²) with s = 0.15 eV, and counting both spins.", "known_error": "It wasn't checked against measurements. A measured Sommerfeld coefficient is larger than the bare one, by the electrons' coupling to vibrations and spins.", "at_the_fermi_level_per_ev_and_atom": 0.88}, "run_times": ["r²SCAN ground state and Kubo–Greenwood sums in our DFT code (100 atoms): 416 s on 16 vCPUs (AMD EPYC)."]}